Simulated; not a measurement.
{"step": "SiCl* → Cl* + Si*", "covered_by": "Si*, 18 in the cell, or 11.8 a nm²", "face": "TaSi₂(10-12)", "about": "Part of a network of reactions for the thermal atomic layer deposition of TaSi2 on itself. The slab was cut from the crystal at rev-vdW-DF2's lattice (a = 4.800, c = 6.586 Å), and is 7.6 Å thick, with its lowest 52% of atoms held and Si outermost. In rev-vdW-DF2 it had the lowest surface energy of 24 endings of 6 low-index faces that aren't polar, each in its smallest cell, at chemical potentials midway between those of the film's equilibria with its two neighbouring solids. In rev-vdW-DF2's tests of this slab with Cl, CO and an adatom, a finer k-mesh than the energies' moved an energy of adsorption by up to 0.009 eV (0.6%), a wider cell (where the site was the same) by 0.01 eV (0.7%), and more held layers by 0.06 eV (3.8%), where the percentages are of those energies' mean size.", "method": "Plane-wave PAW DFT in our DFT code. rev-vdW-DF2 made the structures and vibrations, from starts that learned potentials proposed, and r²SCAN+rVV10, optB88-vdW and RPBE are single points on those structures. optB88-vdW is close kin to rev-vdW-DF2, so their agreement shows little. RPBE has no dispersion, so it binds large fragments too weakly, to the slab and to each other. A star marks what is adsorbed. Energies are electronic, with no zero-point energy unless they say so. PET-MAD ran with D3 dispersion. The slab is Ta27Si60, with its lowest 45 atoms held, in a cell of 1.53 nm² by 25 Å, with a dipole correction. Its k-mesh is 2×2 shifted for structures and 3×3 shifted for energies, which are extrapolated from a Gaussian smearing of 0.2 eV. Each energy had a search for lower electronic states. rev-vdW-DF2's also tested for a magnet, and the other methods have spin only where it found one. In a bond or a structure the slab's atoms are marked (s) and the layer's (l), and z is from the slab's highest atom under the layer alone. Atoms count as bonded within 1.22 times the sum of their covalent radii plus 0.1 Å, and hollows of different stacking aren't told apart. Wavenumbers are with the slab held still, so by the reduced mass the stretch of a bond to one of its atoms is too low, by up to about half where that atom is much the lighter. The layer is held still too, so the stretch of a heavy atom's bond to one of its light atoms can be several times too low. The layer serves as the surface. Its atoms stay near their places in the lowest arrangement found in which all touch the slab, and none of the slab's moves by over about 1.8 Å. Each energy is taken against that layer alone. Whatever the equation names is added to the whole layer. Whether such a layer would form, or last at a process's temperature, isn't tested here. Each reactant and product is at its lowest found, in a cell of its own with the whole layer.", "the_layer_alone_in_rev-vdW-DF2": {"copies_by_their_bonds": {"Si to 1 Si and 1 Ta": 5, "Si to 3 Si and 1 Ta": 4, "Si to 2 Si and 2 Ta": 4, "Si to 1 Si": 2, "Si to 4 Si and 2 Ta": 1, "Si to 1 Si and 2 Ta": 1, "no bond to the slab": 1}, "contacts_of_bonding_length_between_copies": {"Si–Si": 20}, "it_rebuilds_the_face": "It moves atoms of the slab by up to about 1.6 Å."}, "search": "The learned potential PET-MAD began 18 scans and 40 guesses with the bonds half made, and refined the lowest. DFT tried 3 of its lowest paths, and a lower one may exist. Moves between sites are taken to be faster than the step.", "known_errors": ["Against 15 barriers of small molecules on Ru, Rh, Ir and NiAl, derived from measurements (three are those of functionals that match molecular beams, one of them RPBE), the mean absolute error was 0.41 eV (46% of the mean size) in rev-vdW-DF2, 0.50 (55%) in r²SCAN+rVV10, 0.35 (39%) in optB88-vdW and 0.16 (18%) in RPBE. On average rev-vdW-DF2 put the 7 from the gas 0.56 eV (77%) too low, the 5 splittings on the surface 0.29 eV (31%) too low and the 3 recombinations 0.28 eV (22%) too high. In rev-vdW-DF2, 29 differences between them of over 0.2 eV (0.87 on average) were 58% off, and 86% had the right sign. So rev-vdW-DF2 missed our pass mark (0.2 eV and 25%, with differences under 50% off and 85% right in sign). RPBE met it. Trends between faces are barely tested. No measured case had a halogen, a precursor or a large ligand, or was on Mo or a silicide.", "That check is of clean faces. Among spectators only two values were checked, water's binding among O on Ru and CO's barrier to burning among O on Rh (with 0.44 of a layer, against the measured 0.5), and the mean absolute error was 0.18 eV (20% of the mean size) in rev-vdW-DF2, 0.33 (37%) in r²SCAN+rVV10, 0.18 (21%) in optB88-vdW and 0.27 (30%) in RPBE. These are too few for a pass.", "A lower arrangement may exist. A fragment that is no step's reactant has seldom had such a start.", "Of 161 random states and tops on covered faces, a search twice as long from another seed found one lower by over 0.1 eV for 29 (18%), by 1.12 eV at most, and only a higher one for 25. It found one for 1 of the 2 that had none.", "In 14 random cases with no spin in the narrower cells, VASP's r²SCAN+rVV10 gave the saddles' heights over their two ends within 0.008 eV of this program's on average (1.0% of their mean size), and 0.04 eV at worst."], "outcome": "The top is a saddle that was converged on DFT's forces, with a negative curvature along its mode. DFT relaxations from its two sides gave the structures before and after it. Those could stop at 0.05 eV/Å, so either may be a shelf and no true minimum.", "top_above_the_reactants_eV": {"covered": {"rev-vdW-DF2": 0.79, "r²SCAN+rVV10": 0.81, "optB88-vdW": 0.83, "RPBE": 0.91, "range": "0.12 eV, 14% of their mean size (0.04 eV without RPBE)"}, "clean": {"rev-vdW-DF2": 0.69, "r²SCAN+rVV10": 0.84, "optB88-vdW": 0.7, "RPBE": 0.87}}, "top_above_the_products_eV": {"covered": {"rev-vdW-DF2": 1.07, "r²SCAN+rVV10": 1.11, "optB88-vdW": 1.1, "RPBE": 1.14, "range": "0.07 eV, 6% of their mean size (0.04 eV without RPBE)"}, "clean": {"rev-vdW-DF2": 0.79, "r²SCAN+rVV10": 0.95, "optB88-vdW": 0.86, "RPBE": 0.86}}, "reaction_energy_eV": {"covered": {"rev-vdW-DF2": -0.28, "r²SCAN+rVV10": -0.3, "optB88-vdW": -0.27, "RPBE": -0.23, "range": "0.07 eV, 26% of their mean size (0.03 eV without RPBE)", "signs": "agree"}, "clean": {"rev-vdW-DF2": -0.1, "r²SCAN+rVV10": -0.12, "optB88-vdW": -0.16, "RPBE": 0.01}}, "rise_of_the_top_from_the_clean_face_eV": {"rev-vdW-DF2": 0.34, "r²SCAN+rVV10": 0.19, "optB88-vdW": 0.22, "RPBE": 0.18, "range": "0.16 eV, 69% of their mean size (0.15 eV without RPBE)", "signs": "agree"}, "rates": {"about": "By transition-state theory, at kT/h over the highest in free energy of the top and the two sides, with no tunnelling, diffusion or count of equivalent paths. Where two fragments meet, a constant is per site, and is to be multiplied by both coverages. The adsorbate's atoms vibrate harmonically on a rigid slab, with imaginary modes and those under 50 cm⁻¹ raised to that, which understates the entropy of what is loosely bound. They leave out the layer's own vibrations and the entropy of its arrangements.", "°C": [200, 300, 400], "forward": {"rev-vdW-DF2_zero_point_change_to_the_top_eV": -0.02, "rev-vdW-DF2_prefactor_over_the_top_at_300_°C_per_s": "2.8e+12", "log10_rate_constant_per_s": {"rev-vdW-DF2": [4.2, 5.7, 6.7], "r²SCAN+rVV10": [3.9, 5.4, 6.5], "optB88-vdW": [3.7, 5.3, 6.3], "RPBE": [2.9, 4.6, 5.8], "range": [1.3, 1.1, 0.9], "range_without_RPBE": [0.5, 0.4, 0.4]}}, "backward": {"rev-vdW-DF2_zero_point_change_to_the_top_eV": -0.01, "rev-vdW-DF2_prefactor_over_the_top_at_300_°C_per_s": "4.0e+12", "log10_rate_constant_per_s": {"rev-vdW-DF2": [1.3, 3.3, 4.7], "r²SCAN+rVV10": [0.9, 2.9, 4.4], "optB88-vdW": [1.0, 3.0, 4.5], "RPBE": [0.6, 2.7, 4.2], "range": [0.7, 0.6, 0.5], "range_without_RPBE": [0.4, 0.4, 0.3]}}}, "in_rev-vdW-DF2": {"apart": {"SiCl*": "Si to 4 Si", "Cl*": "Cl to 1 Si", "Si*": "Si to 4 Si"}, "along_the_path": {"before": {"eV_against_the_top_on_the_structures_mesh": -0.79, "parting_Si1–Cl2_Å": 2.09, "bonded": "Si to 4 Si"}, "top": {"eV_against_the_top_on_the_structures_mesh": 0.0, "parting_Si1–Cl2_Å": 2.37, "bonded": "Si to 4 Si; Cl to 1 Si"}, "after": {"eV_against_the_top_on_the_structures_mesh": -1.22, "parting_Si1–Cl2_Å": 3.68, "bonded": "Si to 4 Si; Cl to 1 Si"}}, "at_the_top": {"bonds_to_the_slab_Å": {"Si1–Si(l)": [2.29, 2.35, 2.39], "Si1–Si(s)": [2.58], "Cl2–Si(l)": [2.64]}, "own_bonds_Å": {"Si1–Cl2": 2.37}, "bader_charge_e": -0.21, "bader_charges_e": {"Si1": 0.39, "Cl2": -0.6}, "work_function_eV": {"the_layer_alone": 4.92, "with_it": 4.85}, "wavenumbers_cm-1": "103i 50 151 272 282 394", "structure_Å": "Si1 0.00 0.00 1.53; Cl2 1.61 -0.07 3.26; Si(s) -0.54 -0.35 -0.97; Si(l) 0.27 1.86 0.05; Si(l) -2.23 -0.17 0.81; Si(l) 1.51 -1.68 1.17"}}, "notes": ["The equation's Si* is a further atom on the whole layer, which is often bound more weakly than the layer's own, and its coverage isn't the layer's."], "notes_on_the_results": {"doubts": ["SiCl* moves an atom of the slab or the layer by 1.11 Å, so it doesn't simply lie on the face as that was cut.", "Si* moves an atom of the slab or the layer by 1.28 Å, so it doesn't simply lie on the face as that was cut.", "The top moves an atom of the slab or the layer by 1.38 Å, so it doesn't simply lie on the face as that was cut."]}, "run_times": ["a search for a fragment's layers with the learned potential PET-MAD (120 atoms): 3,167 s on 16 vCPUs (AMD EPYC).", "anneals by molecular dynamics, and relaxations with a learned potential, and not DFT (105 atoms): 94 s on one shared H100.", "relaxations with a learned potential, and not DFT (105 atoms): 2 s on one shared H100.", "rev-vdW-DF2 relaxation of a slab in our DFT code, 5 runs (105 atoms): 73 to 184 s each on 16 vCPUs (AMD EPYC).", "rev-vdW-DF2 single point on a slab in our DFT code, with a search for lower electronic states, 4 runs (105 to 107 atoms): 61 to 915 s each on 16 vCPUs (AMD EPYC, Intel Xeon).", "a search for a fragment's poses with the learned potential PET-MAD (107 atoms): 210 s on 16 vCPUs (Intel Xeon).", "a search for a step's saddles with the learned potential PET-MAD (107 atoms): 1,424 s on 16 vCPUs (Intel Xeon).", "rev-vdW-DF2 search for a saddle and its ends in our DFT code, with the learned potential PET-MAD choosing the steps (107 atoms): 1,437 s on 16 vCPUs (AMD EPYC).", "r²SCAN+rVV10 single point on a slab in our DFT code, with a search for lower electronic states, 2 runs (105 to 107 atoms): 172 to 373 s each on 16 vCPUs (AMD EPYC, Intel Xeon).", "optB88-vdW single point on a slab in our DFT code, with a search for lower electronic states, 2 runs (105 to 107 atoms): 65 to 97 s each on 16 vCPUs (AMD EPYC).", "RPBE single point on a slab in our DFT code, with a search for lower electronic states, 2 runs (105 to 107 atoms): 51 to 62 s each on 16 vCPUs (AMD EPYC).", "rev-vdW-DF2 force constants of an adsorbate by finite differences in our DFT code (107 atoms): 266 s on 16 vCPUs (Intel Xeon)."]}